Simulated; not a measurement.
{"formula": "Ta3Mo7", "space_group": "C2/m", "property": "Bader charges", "method": {"name": "r²SCAN, with Bader's analysis of the density", "program": "our DFT code", "known_error": "In our tests on over 100 crystals, our DFT code's and VASP's mean charges of an element differed by 0.01 e in the median, and by about 0.3 e at most, in perchlorates, where our DFT code's match a calculation with all the electrons."}, "notes": ["Sites are numbered by element in the order of the structure's list, and are given only where an element's atoms differ by 0.05 e or more.", "A Bader charge is not an oxidation state: in a salt it's usually smaller, and in an alloy it also counts how the atoms share the space.", "Our own script averages the atoms' charges, and gives any maximum of the density on a bond between two like atoms of a non-metal or metalloid to those atoms.", "Electrons between the atoms, as in an electride, count as an atom's unless the density has a maximum there.", "The values leave out spin–orbit coupling."], "structure": {"cell": {"a": 13.54, "b": 4.513, "c": 5.523, "beta": 105.79}, "sites": [["Ta", "2a", 0, 0, 0], ["Ta", "4i", 0.1993, 0, 0.8023], ["Mo", "2c", 0, 0, 0.5], ["Mo", "4i", 0.1998, 0, 0.3035], ["Mo", "4i", 0.3994, 0, 0.6006], ["Mo", "4i", 0.4014, 0, 0.1027]], "relaxed_in": "r²SCAN", "starting_structure": "a calculated one from the Alexandria database"}, "values": {"mean_charges_e": {"Ta": 0.6, "Mo": -0.26}, "charges_of_unlike_sites_e": {"Mo1": -0.29, "Mo2": -0.35, "Mo3": -0.04, "Mo4": -0.36}, "mean_basin_volumes_Å3": {"Ta": 15.1, "Mo": 16.7}}, "ground_state": {"method": "r²SCAN", "program": "our DFT code", "energy_above_hull_meV_per_atom": 21, "magnetic_order": "none"}, "notes_on_the_results": {"notes": ["The remaining notes are on the crystal's structure and ground state.", "Another structure of this formula, one from our own calculations in space group Amm2, lies 19 meV per atom below the crystal."]}, "run_times": {"this_property": ["Our DFT code, r²SCAN single point with Bader charges (10 atoms, 588 k-points): 19 s on 16 vCPUs (AMD EPYC)."]}}